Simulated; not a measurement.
{"material": "amorphous ZrO₂", "defect": "interstitial C", "method": "These results are calculated by density functional theory, in the hybrid HSE06 unless a key names another functional. The film is modelled by 6 periodic cells, with no surface, which were chosen from 12 for a low energy and a wide gap. First the learned potential PET-MAD-S 1.6 quenched them from the melt at about 70 K/ps, with springs to keep hot anions from pairing. r²SCAN then aged each by keeping whichever of over 100 local disturbances lowered it, and r²SCAN+rVV10 relaxed it to zero stress. Plain r²SCAN then relaxed its atoms once more. Each site is a random hollow of a cell. The film only relaxes about the defect, and isn't melted or annealed with it, so an impurity that was there during growth may be bonded otherwise. The search can move the defect by a bond or more, and to another place at each charge. Our plane-wave PAW DFT code relaxed each charge at fixed volume and spin, first in r²SCAN (500 eV) from distorted starts and from the neighbouring charges' structures, and then in HSE06 (450 eV) from the best of those, at Γ. Spin–orbit coupling and zero-point motion are left out. Charged cells have Kumagai and Oba's correction, and vertical levels that of Gake et al., both in our own code, with the film's dielectric constants from perturbation theory in r²SCAN, at Γ in one to three of its cells.", "known_error": "In our tests, mostly on vacancies, H and main-group guests in oxides and nitrides, a site's thermodynamic level in HSE06 moved by 0.05 eV in VASP at the same structures (root mean square), by 0.2 in a cell four times as large, and by 0.2 with 60% more starts, which moved a mean of six sites by 0.1. Most hardly moved, and a few by 1 eV or more. Those starts moved HSE06's vertical levels by 0.4 eV, and formation energies in both HSE06 and r²SCAN by 0.2, apart from two sites in Si₃N₄. Where we compared them, HSE06's gaps of such cells lay from about 1.5 eV under measured ones (SiO₂ and AlN) to about 1 over (Nb₂O₅), so whether a level near an edge is in a real film's gap isn't settled.", "check_against_measurements": "In HSE06, eleven vertical levels in amorphous oxides were 0.9 eV from measured absorption, photoemission and detrapping energies (root mean square), which misses our bar of 0.6, though an absorption also has the attraction that these leave out. The error in a change was 1.2 eV, against 2.1 for predicting none. HSE06's thermodynamic levels in two silicate glasses failed against redox potentials in melts: under 80% of pairs were in order, and changes were worse than predicting none. A melt compensates each charge and these cells don't, and the errors follow the defect's charge, by about 1 eV for each unit.", "definitions": "A level is the Fermi level at which two relaxed charges are equal in energy, whatever barrier lies between them. A vertical level keeps the atoms of its first charge, and has no attraction between electron and hole. Each method's edges are its own highest filled and lowest empty levels of the same cell with nothing added. They can be tail states, and they and the film's own traps can lie on the miscoordinated atoms that a fast quench leaves. U is the level at which a charge gains an electron less that at which it loses one. It is given only at sites where every carrier is on or beside the defect, and the spin on the C changes in both steps with no bond between anions made or broken, so its mean needn't be the difference of the mean levels. A carrier counts as spread if under about half of it lies in a sphere of 15 atoms' volume. So small a cell can't hold a shallow, hydrogen-like state. A state with no unpaired electron is spin-restricted. Each method has its own state of each charge, which is the lowest that it found, except that one with a spread carrier has to be 0.7 eV lower to count, and one with a carrier trapped elsewhere 0.5 eV. Charges that weren't tried can be lower, as the film itself can trap further carriers. A bond is any contact within 0.45 Å of the covalent radii's sum that no third atom bridges at over 80°. Formation energies have the Fermi level at the method's own valence edge, and exchange atoms with graphite. They leave out what the glass itself gained, where undoing the defect shows a gain. If the C held all the change, its formal valence would be the charge. An atom's spin or share is that in its Voronoi cell.", "charges_tried": ["+4", "+3", "+2", "+1", "0", "−1", "−2", "−3", "−4"], "site": "1 of 6", "place_angstrom": [8.17, 7.05, 8.56], "the_host_cells_atoms_by_number_of_bonds_in_r2scan": {"O": {"2": 1, "3": 48, "4": 23}, "Zr": {"5": 1, "6": 12, "7": 23}}, "structure_before_relaxing_made_from_the_r2scan_host": {"lattice_angstrom": [[10.781, -0.243, 0.271], [-0.239, 11.402, 0.036], [0.272, 0.034, 10.858]], "positions_angstrom": {"O1": [11.08, 0.84, 10.55], "O2": [0.97, 1.37, 7.25], "O3": [10.12, 6.13, 8.56], "O4": [5.57, 4.63, 1.1], "O5": [1.54, 9.35, 1.35], "O6": [9.0, 8.12, 9.72], "O7": [5.75, 11.24, 7.45], "O8": [2.54, 5.81, 5.42], "O9": [9.94, 6.13, 0.72], "O10": [10.01, 3.56, 1.99], "O11": [0.52, 10.02, 9.43], "O12": [8.1, 4.27, 5.64], "O13": [11.04, 8.69, 3.85], "O14": [5.45, 4.95, 3.89], "O15": [10.36, 9.97, 7.36], "O16": [4.99, 7.62, 0.93], "O17": [-0.52, 7.84, 6.15], "O18": [5.62, 1.86, 1.36], "O19": [8.41, 4.07, 10.84], "O20": [6.07, 11.73, 3.92], "O21": [2.15, 5.17, 8.2], "O22": [10.06, 2.67, 4.63], "O23": [7.68, 6.67, 6.72], "O24": [0.89, 3.88, 10.21], "O25": [4.41, 1.62, 6.08], "O26": [2.54, 5.73, 0.32], "O27": [3.29, 10.88, 4.7], "O28": [9.12, -0.2, 4.6], "O29": [1.23, 0.35, 2.14], "O30": [2.76, -0.11, 10.47], "O31": [3.28, 3.02, 0.6], "O32": [5.83, 7.79, 3.59], "O33": [5.27, 1.02, 9.83], "O34": [-0.43, 5.56, 4.37], "O35": [0.93, 6.89, 2.11], "O36": [8.14, 5.87, 2.97], "O37": [4.39, 6.22, 8.71], "O38": [1.71, 8.08, 8.19], "O39": [9.53, 9.22, 1.45], "O40": [6.79, 6.54, 9.44], "O41": [3.18, 8.34, 5.77], "O42": [7.19, 1.91, 5.92], "O43": [7.02, 2.24, 8.62], "O44": [8.09, 4.61, 8.17], "O45": [1.83, 4.36, 2.76], "O46": [7.95, 9.43, 6.35], "O47": [5.34, 3.95, 9.29], "O48": [3.11, 2.7, 8.68], "O49": [8.62, 0.52, 7.54], "O50": [9.14, 12.41, 2.06], "O51": [3.34, 8.42, 10.37], "O52": [5.46, 3.86, 6.73], "O53": [7.6, 7.27, 0.99], "O54": [1.35, 13.51, 4.16], "O55": [4.26, 8.84, 8.1], "O56": [7.71, 1.47, 0.09], "O57": [8.6, 8.17, 4.15], "O58": [2.2, 3.26, 6.22], "O59": [4.01, -0.4, 2.04], "O60": [6.9, -1.09, 1.78], "O61": [2.76, 11.06, 7.49], "O62": [4.19, 2.66, 3.62], "O63": [8.66, 10.75, 9.94], "O64": [9.89, 2.33, 8.91], "O65": [3.8, 6.16, 2.57], "O66": [6.35, 9.64, 9.93], "O67": [5.17, 6.74, 6.21], "O68": [7.3, 2.79, 3.3], "O69": [0.91, -0.24, 4.74], "O70": [3.38, 8.62, 3.16], "O71": [10.54, 3.9, 6.92], "O72": [5.75, 9.67, 5.21], "Zr73": [6.19, 6.28, 2.16], "Zr74": [4.95, 2.17, 7.93], "Zr75": [7.76, 9.18, 0.33], "Zr76": [7.16, 0.15, 9.12], "Zr77": [3.02, 6.83, 7.28], "Zr78": [8.75, 6.02, 10.06], "Zr79": [9.77, 7.43, 2.54], "Zr80": [0.27, 10.77, 0.55], "Zr81": [10.62, 0.96, 3.77], "Zr82": [2.57, 9.82, 9.11], "Zr83": [2.13, -1.22, 3.24], "Zr84": [5.73, 3.05, 4.8], "Zr85": [5.13, 9.99, 3.16], "Zr86": [10.4, 0.12, 8.64], "Zr87": [6.22, 5.5, 7.68], "Zr88": [3.86, 4.08, 2.33], "Zr89": [1.07, 3.33, 8.03], "Zr90": [9.64, 2.4, 0.26], "Zr91": [5.27, 7.92, 9.79], "Zr92": [7.38, -0.11, 5.74], "Zr93": [3.96, 6.89, 4.46], "Zr94": [7.01, 7.96, 5.35], "Zr95": [8.51, 2.8, 7.26], "Zr96": [2.76, 7.63, 1.37], "Zr97": [10.51, 8.19, 8.39], "Zr98": [3.4, 4.5, 9.7], "Zr99": [1.14, 4.1, 4.72], "Zr100": [0.68, 5.1, 1.08], "Zr101": [4.07, 1.07, 11.47], "Zr102": [4.12, 10.05, 6.43], "Zr103": [8.82, 4.11, 3.72], "Zr104": [6.63, 3.13, 10.69], "Zr105": [2.4, 1.22, 5.74], "Zr106": [7.3, 1.0, 2.21], "Zr107": [9.49, 5.68, 6.56], "Zr108": [9.9, 9.42, 5.4], "C109": [8.17, 7.05, 8.56]}}, "gap_in_hse06_ev": 5.28, "gap_in_r2scan_ev": 4.11, "levels": [{"charges": "+4/+3", "above_valence_edge_in_hse06_ev": 3.51, "below_conduction_edge_in_hse06_ev": 1.77, "above_valence_edge_in_r2scan_ev": 2.4}, {"charges": "+3/+2", "above_valence_edge_in_hse06_ev": 2.5, "below_conduction_edge_in_hse06_ev": 2.78, "above_valence_edge_in_r2scan_ev": 1.82}, {"charges": "+2/+1", "above_valence_edge_in_hse06_ev": 3.61, "below_conduction_edge_in_hse06_ev": 1.67, "above_valence_edge_in_r2scan_ev": 2.69}, {"charges": "+1/0", "above_valence_edge_in_hse06_ev": 3.08, "below_conduction_edge_in_hse06_ev": 2.2, "above_valence_edge_in_r2scan_ev": 2.4}, {"charges": "0/−1", "above_valence_edge_in_hse06_ev": 3.95, "below_conduction_edge_in_hse06_ev": 1.33, "above_valence_edge_in_r2scan_ev": 3.01}, {"charges": "−1/−2", "above_valence_edge_in_hse06_ev": 3.16, "below_conduction_edge_in_hse06_ev": 2.12, "above_valence_edge_in_r2scan_ev": 2.42}, {"charges": "−2/−3", "above_valence_edge_in_hse06_ev": 4.8, "below_conduction_edge_in_hse06_ev": 0.48, "above_valence_edge_in_r2scan_ev": 3.79}, {"charges": "−3/−4", "above_valence_edge_in_hse06_ev": 3.38, "below_conduction_edge_in_hse06_ev": 1.9, "above_valence_edge_in_r2scan_ev": 2.67}, {"charges": "+4/+2", "above_valence_edge_in_hse06_ev": 3.01, "below_conduction_edge_in_hse06_ev": 2.27, "above_valence_edge_in_r2scan_ev": 2.11}, {"charges": "+2/0", "above_valence_edge_in_hse06_ev": 3.34, "below_conduction_edge_in_hse06_ev": 1.94, "above_valence_edge_in_r2scan_ev": 2.54}, {"charges": "0/−2", "above_valence_edge_in_hse06_ev": 3.55, "below_conduction_edge_in_hse06_ev": 1.73, "above_valence_edge_in_r2scan_ev": 2.72}, {"charges": "−2/−4", "above_valence_edge_in_hse06_ev": 4.09, "below_conduction_edge_in_hse06_ev": 1.19, "above_valence_edge_in_r2scan_ev": 3.23}], "vertical_levels": [{"from_charge": "+3", "to_charge": "+4", "above_valence_edge_in_hse06_ev": 0.96, "below_conduction_edge_in_hse06_ev": 4.32}, {"from_charge": "+3", "to_charge": "+2", "above_valence_edge_in_hse06_ev": 4.27, "below_conduction_edge_in_hse06_ev": 1.01}, {"from_charge": "+2", "to_charge": "+3", "above_valence_edge_in_hse06_ev": -0.34, "below_conduction_edge_in_hse06_ev": 5.62, "notes_on_hse06": ["Here it lies within the valence band."]}, {"from_charge": "+2", "to_charge": "+1", "above_valence_edge_in_hse06_ev": 4.97, "below_conduction_edge_in_hse06_ev": 0.31}, {"from_charge": "+1", "to_charge": "+2", "above_valence_edge_in_hse06_ev": 1.52, "below_conduction_edge_in_hse06_ev": 3.76}, {"from_charge": "+1", "to_charge": "0", "above_valence_edge_in_hse06_ev": 4.18, "below_conduction_edge_in_hse06_ev": 1.1}, {"from_charge": "0", "to_charge": "+1", "above_valence_edge_in_hse06_ev": 1.46, "below_conduction_edge_in_hse06_ev": 3.82}, {"from_charge": "−1", "to_charge": "0", "above_valence_edge_in_hse06_ev": 1.65, "below_conduction_edge_in_hse06_ev": 3.63}, {"from_charge": "−1", "to_charge": "−2", "above_valence_edge_in_hse06_ev": 4.2, "below_conduction_edge_in_hse06_ev": 1.08}, {"from_charge": "−2", "to_charge": "−1", "above_valence_edge_in_hse06_ev": 2.15, "below_conduction_edge_in_hse06_ev": 3.13}, {"from_charge": "−3", "to_charge": "−2", "above_valence_edge_in_hse06_ev": 1.79, "below_conduction_edge_in_hse06_ev": 3.49}, {"from_charge": "−3", "to_charge": "−4", "above_valence_edge_in_hse06_ev": 4.45, "below_conduction_edge_in_hse06_ev": 0.83}, {"from_charge": "−4", "to_charge": "−3", "above_valence_edge_in_hse06_ev": 2.29, "below_conduction_edge_in_hse06_ev": 2.99}], "u_by_charge_in_hse06_ev": {"+3": -1.01, "+2": 1.11, "+1": -0.53, "0": 0.87, "−1": -0.79, "−2": 1.64, "−3": -1.42}, "states_in_hse06": [{"charge": "+4", "unpaired_electrons": 0, "lowest_of_the_charges_tried_at_fermi_levels": "below 3.01 eV", "formation_energy_in_r2scan_ev": -4.77, "correction_included_in_hse06_ev": 1.33, "bonds_of_the_added_C": "O at 1.36, O at 1.37, O at 1.39, O at 1.44 Å", "other_minima": [{"uncorrected_energy_over_this_in_hse06_ev": 0.06, "unpaired_electrons": 0}], "unpaired_electrons_tried_in_either_method": [0], "starts": {"HSE06": 2, "r²SCAN": 9}, "largest_force_ev_per_angstrom": 0.02, "relaxed_positions_of_atoms_that_moved_over_0.15_angstrom": {"O3": [9.36, 6.33, 8.78], "O4": [5.37, 4.63, 0.77], "O5": [1.29, 9.24, 1.46], "O6": [8.4, 8.3, 9.06], "O7": [5.81, 11.07, 7.44], "O8": [2.66, 5.86, 5.5], "O9": [10.19, 6.38, 0.86], "O12": [7.94, 5.73, 5.0], "O13": [11.35, 8.7, 4.12], "O14": [5.5, 4.56, 3.57], "O16": [4.9, 7.45, 0.83], "O19": [8.42, 3.95, 10.65], "O20": [5.98, 11.86, 3.94], "O21": [2.28, 5.2, 8.33], "O22": [9.48, 2.62, 5.0], "O23": [7.74, 6.94, 7.28], "O24": [0.76, 3.92, 10.29], "O25": [4.38, 1.44, 6.12], "O32": [5.92, 7.63, 3.56], "O34": [-0.4, 5.37, 4.32], "O35": [1.17, 6.8, 2.3], "O36": [7.88, 5.36, 2.11], "O37": [4.56, 6.28, 8.68], "O39": [9.51, 9.37, 1.35], "O40": [7.13, 6.43, 9.34], "O44": [8.04, 4.38, 7.27], "O46": [8.01, 9.31, 6.13], "O47": [5.48, 3.98, 9.05], "O49": [8.65, 0.39, 7.47], "O51": [3.39, 8.55, 10.45], "O52": [5.4, 3.8, 6.46], "O53": [7.42, 7.43, 0.85], "O54": [1.04, 13.74, 4.35], "O57": [8.89, 8.12, 3.97], "O58": [2.32, 3.28, 6.31], "O62": [3.92, 2.48, 3.66], "O66": [6.23, 9.75, 10.07], "O67": [5.38, 6.68, 6.07], "O71": [10.78, 4.16, 6.97], "Zr73": [5.98, 6.16, 2.08], "Zr75": [7.65, 9.37, 0.43], "Zr78": [8.74, 5.89, 10.99], "Zr79": [10.39, 7.86, 2.53], "Zr81": [10.46, 1.12, 3.87], "Zr83": [2.17, -1.06, 3.26], "Zr84": [5.63, 2.72, 4.65], "Zr85": [5.06, 10.12, 3.22], "Zr87": [6.19, 5.34, 7.45], "Zr93": [4.02, 7.03, 4.49], "Zr94": [7.22, 7.74, 5.16], "Zr95": [8.7, 2.52, 7.05], "Zr98": [3.6, 4.54, 9.76], "Zr99": [1.34, 4.32, 4.86], "Zr100": [0.81, 5.06, 1.22], "Zr103": [8.71, 4.24, 3.62], "Zr104": [6.59, 3.03, 10.58], "Zr107": [9.49, 5.67, 6.41]}}, {"charge": "+3", "unpaired_electrons": 1, "carriers": "on or beside the defect", "formation_energy_in_r2scan_ev": -2.36, "correction_included_in_hse06_ev": 0.82, "bonds_of_the_added_C": "O at 1.33, O at 1.34, O at 1.37 Å", "atoms_with_most_spin": [{"atom": "C109", "spin": 0.51}, {"atom": "O40", "spin": 0.1, "from_the_added_atom_angstrom": 1.4, "bonds": "C at 1.37, Zr at 2.35, Zr at 2.36, Zr at 2.37 Å"}, {"atom": "O6", "spin": 0.1, "from_the_added_atom_angstrom": 1.3, "bonds": "C at 1.33, Zr at 2.21, Zr at 2.49, Zr at 2.74 Å"}], "other_minima": [{"uncorrected_energy_over_this_in_hse06_ev": 0.56, "unpaired_electrons": 1, "carriers": "some trapped elsewhere in the film"}, {"uncorrected_energy_over_this_in_hse06_ev": 1.35, "unpaired_electrons": 1}], "unpaired_electrons_tried_in_either_method": [1], "starts": {"HSE06": 3, "r²SCAN": 21}, "largest_force_ev_per_angstrom": 0.052, "relaxed_positions_of_atoms_that_moved_over_0.15_angstrom": {"O3": [9.86, 6.19, 8.8], "O4": [5.41, 4.63, 0.79], "O5": [1.29, 9.23, 1.45], "O6": [8.41, 8.25, 9.14], "O7": [5.81, 11.08, 7.43], "O9": [10.19, 6.36, 0.88], "O12": [7.93, 5.73, 5.17], "O13": [11.33, 8.7, 4.11], "O14": [5.49, 4.58, 3.6], "O16": [4.96, 7.51, 0.82], "O19": [8.44, 4.05, 10.66], "O20": [5.97, 11.9, 3.94], "O22": [9.49, 2.57, 5.04], "O23": [7.65, 7.05, 7.3], "O25": [4.37, 1.45, 6.12], "O32": [5.94, 7.6, 3.56], "O34": [-0.41, 5.38, 4.41], "O35": [1.18, 6.8, 2.3], "O36": [7.94, 5.45, 2.27], "O39": [9.5, 9.36, 1.35], "O40": [6.99, 6.48, 9.33], "O44": [8.03, 4.39, 7.4], "O46": [8.0, 9.33, 6.12], "O47": [5.47, 3.99, 9.05], "O52": [5.39, 3.79, 6.46], "O53": [7.52, 7.39, 0.76], "O54": [1.06, 13.72, 4.33], "O57": [8.87, 8.11, 3.96], "O62": [3.95, 2.49, 3.62], "O66": [6.22, 9.76, 10.07], "O67": [5.31, 6.66, 6.08], "O71": [10.72, 4.04, 6.97], "Zr73": [6.08, 6.17, 2.02], "Zr75": [7.63, 9.35, 0.45], "Zr78": [8.9, 5.99, 10.6], "Zr79": [10.36, 7.83, 2.52], "Zr81": [10.45, 1.13, 3.87], "Zr83": [2.15, -1.07, 3.25], "Zr84": [5.63, 2.73, 4.64], "Zr85": [5.04, 10.15, 3.21], "Zr87": [6.17, 5.33, 7.43], "Zr94": [7.24, 7.72, 5.15], "Zr95": [8.72, 2.53, 7.08], "Zr98": [3.56, 4.55, 9.73], "Zr99": [1.32, 4.3, 4.85], "Zr100": [0.81, 5.07, 1.23], "Zr103": [8.71, 4.29, 3.66], "C109": [7.49, 7.5, 8.56]}}, {"charge": "+2", "unpaired_electrons": 0, "carriers": "on or beside the defect", "lowest_of_the_charges_tried_at_fermi_levels": "above 3.01 eV and below 3.34 eV", "formation_energy_in_r2scan_ev": -0.55, "correction_included_in_hse06_ev": 0.41, "bonds_of_the_added_C": "O at 1.29, O at 1.29, Zr at 2.31 Å", "other_minima": [{"uncorrected_energy_over_this_in_hse06_ev": 0.2, "unpaired_electrons": 0}, {"uncorrected_energy_over_this_in_hse06_ev": 0.27, "unpaired_electrons": 0}], "unpaired_electrons_tried_in_either_method": [0, 2], "starts": {"HSE06": 3, "r²SCAN": 32}, "largest_force_ev_per_angstrom": 0.019, "relaxed_positions_of_atoms_that_moved_over_0.15_angstrom": {"O3": [10.36, 6.17, 8.38], "O6": [8.68, 8.1, 9.56], "O10": [10.08, 3.44, 2.06], "O19": [8.42, 3.82, 10.91], "O24": [0.51, 4.08, 10.17], "O40": [6.91, 6.83, 9.39], "O53": [7.65, 7.58, 1.33], "O56": [7.62, 1.34, 0.14], "O66": [6.27, 9.76, 10.06], "Zr75": [7.66, 9.37, 0.51], "Zr78": [9.59, 5.12, 9.9], "Zr79": [9.62, 7.46, 2.46], "Zr90": [9.58, 2.22, 0.38], "Zr91": [5.18, 8.07, 9.82], "C109": [8.17, 6.92, 9.64]}}, {"charge": "+1", "unpaired_electrons": 1, "carriers": "on or beside the defect", "formation_energy_in_r2scan_ev": 2.14, "correction_included_in_hse06_ev": 0.16, "bonds_of_the_added_C": "O at 1.34, O at 1.37, Zr at 2.25, Zr at 2.41 Å", "atoms_with_most_spin": [{"atom": "C109", "spin": 0.52}, {"atom": "O40", "spin": 0.1, "from_the_added_atom_angstrom": 1.4, "bonds": "C at 1.37, Zr at 2.17, Zr at 2.33 Å"}, {"atom": "Zr75", "spin": 0.1, "from_the_added_atom_angstrom": 2.4, "bonds": "O at 2.01, O at 2.06, O at 2.08, O at 2.17, O at 2.19, C at 2.41, O at 2.45 Å"}], "other_minima": [{"uncorrected_energy_over_this_in_hse06_ev": 0.15, "unpaired_electrons": 1}, {"uncorrected_energy_over_this_in_hse06_ev": 0.45, "unpaired_electrons": 1}], "unpaired_electrons_tried_in_either_method": [1], "starts": {"HSE06": 3, "r²SCAN": 35}, "largest_force_ev_per_angstrom": 0.027, "relaxed_positions_of_atoms_that_moved_over_0.15_angstrom": {"O1": [10.96, 0.73, 10.57], "O3": [10.28, 6.1, 8.48], "O6": [8.8, 7.89, 9.57], "O19": [8.42, 3.92, 10.81], "O33": [5.27, 1.24, 9.84], "O37": [4.55, 6.31, 8.73], "O40": [7.07, 6.49, 9.57], "O53": [7.71, 7.47, 1.28], "O60": [6.86, -1.06, 1.92], "O63": [8.55, 10.57, 9.82], "O66": [6.01, 10.03, 10.22], "Zr75": [7.52, 9.28, 0.43], "Zr78": [9.03, 5.65, 9.97], "Zr79": [9.63, 7.47, 2.46], "Zr91": [5.28, 8.12, 9.81], "C109": [7.47, 7.8, 9.45]}}, {"charge": "0", "unpaired_electrons": 0, "carriers": "on or beside the defect", "lowest_of_the_charges_tried_at_fermi_levels": "above 3.34 eV and below 3.55 eV", "formation_energy_in_r2scan_ev": 4.54, "bonds_of_the_added_C": "O at 1.39, O at 1.45, Zr at 2.29, Zr at 2.31 Å", "other_minima": [{"uncorrected_energy_over_this_in_hse06_ev": 0.11, "unpaired_electrons": 0}], "unpaired_electrons_tried_in_either_method": [0, 2], "starts": {"HSE06": 3, "r²SCAN": 30}, "largest_force_ev_per_angstrom": 0.05, "relaxed_positions_of_atoms_that_moved_over_0.15_angstrom": {"O1": [10.97, 0.74, 10.57], "O6": [8.74, 7.93, 9.6], "O12": [8.24, 4.1, 5.65], "O23": [7.69, 6.42, 6.36], "O33": [5.28, 1.2, 9.83], "O40": [6.72, 7.67, 8.35], "O53": [7.73, 7.41, 1.33], "O63": [8.55, 10.59, 9.81], "O66": [6.09, 9.93, 10.11], "Zr75": [7.51, 9.13, 0.32], "Zr78": [8.96, 5.74, 9.97], "Zr79": [9.64, 7.47, 2.46], "Zr91": [5.23, 8.1, 9.78], "C109": [7.41, 7.36, 9.51]}}, {"charge": "−1", "unpaired_electrons": 1, "carriers": "on or beside the defect", "formation_energy_in_r2scan_ev": 7.55, "correction_included_in_hse06_ev": -0.04, "bonds_of_the_added_C": "O at 1.35, Zr at 2.23, Zr at 2.28, Zr at 2.29, Zr at 2.77 Å", "atoms_with_most_spin": [{"atom": "C109", "spin": 0.55}, {"atom": "O40", "spin": 0.15, "from_the_added_atom_angstrom": 1.3, "bonds": "C at 1.35, Zr at 2.17, Zr at 2.25, Zr at 2.40 Å"}], "unpaired_electrons_tried_in_either_method": [1, 3], "starts": {"HSE06": 2, "r²SCAN": 36}, "largest_force_ev_per_angstrom": 0.025, "relaxed_positions_of_atoms_that_moved_over_0.15_angstrom": {"O6": [9.14, 7.99, 9.83], "O13": [10.99, 8.83, 3.8], "O14": [4.97, 4.78, 4.12], "O16": [4.97, 8.25, 1.18], "O20": [6.12, 11.58, 3.83], "O27": [3.17, 10.92, 4.81], "O36": [7.73, 5.59, 2.94], "O39": [9.64, 9.37, 1.33], "O40": [6.92, 6.76, 9.16], "O53": [7.8, 7.78, 1.72], "O57": [8.65, 8.04, 4.21], "O60": [6.96, -1.02, 1.62], "O62": [4.21, 2.47, 3.4], "O65": [3.94, 6.23, 2.43], "Zr73": [6.21, 6.43, 1.89], "Zr78": [8.96, 5.84, 10.02], "Zr79": [9.76, 7.67, 2.49], "Zr84": [5.59, 2.92, 4.76], "Zr85": [5.2, 9.74, 2.9], "Zr91": [5.22, 8.03, 9.9], "Zr93": [3.95, 6.74, 4.43], "C109": [6.91, 6.7, 10.51]}}, {"charge": "−2", "unpaired_electrons": 0, "carriers": "on or beside the defect", "lowest_of_the_charges_tried_at_fermi_levels": "above 3.55 eV and below 4.09 eV", "formation_energy_in_r2scan_ev": 9.97, "correction_included_in_hse06_ev": 0.09, "bonds_of_the_added_C": "O at 1.44, Zr at 2.15, Zr at 2.23, Zr at 2.27, Zr at 2.39 Å", "other_minima": [{"uncorrected_energy_over_this_in_hse06_ev": 0.42, "unpaired_electrons": 0}], "unpaired_electrons_tried_in_either_method": [0, 2], "starts": {"HSE06": 2, "r²SCAN": 53}, "largest_force_ev_per_angstrom": 0.03, "relaxed_positions_of_atoms_that_moved_over_0.15_angstrom": {"O6": [9.18, 8.04, 9.75], "O13": [10.94, 8.84, 3.78], "O14": [5.01, 4.81, 4.1], "O16": [4.94, 8.29, 1.23], "O20": [6.13, 11.59, 3.83], "O27": [3.14, 10.92, 4.83], "O32": [5.79, 7.65, 3.67], "O36": [7.85, 5.64, 2.89], "O39": [9.66, 9.29, 1.29], "O40": [6.93, 6.63, 9.25], "O53": [7.72, 7.91, 1.86], "O57": [8.64, 8.01, 4.29], "O60": [6.93, -0.98, 1.58], "O62": [4.21, 2.5, 3.42], "O65": [3.94, 6.23, 2.43], "O70": [3.27, 8.57, 3.26], "Zr73": [6.21, 6.42, 1.91], "Zr75": [7.72, 9.03, 0.2], "Zr78": [8.88, 5.89, 9.97], "Zr79": [9.68, 7.63, 2.51], "Zr84": [5.6, 2.95, 4.76], "Zr85": [5.22, 9.72, 2.86], "Zr91": [5.27, 8.02, 9.91], "C109": [6.98, 6.94, 10.65]}}, {"charge": "−3", "unpaired_electrons": 1, "carriers": "on or beside the defect", "formation_energy_in_r2scan_ev": 13.76, "correction_included_in_hse06_ev": 0.31, "bonds_of_the_added_C": "Zr at 2.22, Zr at 2.25, Zr at 2.46, Zr at 2.58 Å", "atoms_with_most_spin": [{"atom": "C109", "spin": 0.7}], "unpaired_electrons_tried_in_either_method": [1], "starts": {"HSE06": 1, "r²SCAN": 44}, "largest_force_ev_per_angstrom": 0.03, "relaxed_positions_of_atoms_that_moved_over_0.15_angstrom": {"O4": [5.63, 4.51, 1.24], "O6": [9.02, 7.97, 9.79], "O12": [8.24, 4.04, 5.64], "O14": [5.03, 4.86, 4.1], "O16": [5.14, 8.23, 1.18], "O20": [6.15, 11.56, 3.83], "O23": [7.61, 6.27, 6.28], "O27": [3.15, 10.98, 4.78], "O32": [5.83, 7.66, 3.71], "O36": [7.92, 5.67, 2.88], "O39": [9.64, 9.33, 1.36], "O40": [6.45, 7.7, 7.93], "O53": [7.79, 7.77, 1.65], "O55": [4.11, 8.85, 8.04], "O60": [7.03, -1.0, 1.65], "O62": [4.26, 2.53, 3.51], "O65": [3.98, 6.23, 2.38], "O67": [4.96, 6.66, 6.18], "Zr73": [6.22, 6.44, 1.86], "Zr78": [8.91, 5.82, 10.03], "Zr79": [9.64, 7.58, 2.58], "Zr85": [5.26, 9.7, 2.89], "Zr87": [6.27, 5.68, 7.86], "Zr91": [5.35, 8.01, 9.65], "Zr94": [6.87, 7.92, 5.56], "C109": [6.78, 6.39, 10.28]}}, {"charge": "−4", "unpaired_electrons": 0, "carriers": "on or beside the defect", "lowest_of_the_charges_tried_at_fermi_levels": "above 4.09 eV", "formation_energy_in_r2scan_ev": 16.43, "correction_included_in_hse06_ev": 0.74, "bonds_of_the_added_C": "Zr at 2.15, Zr at 2.16, Zr at 2.26, Zr at 2.66, Zr at 2.96 Å", "unpaired_electrons_tried_in_either_method": [0], "starts": {"HSE06": 1, "r²SCAN": 30}, "largest_force_ev_per_angstrom": 0.024, "relaxed_positions_of_atoms_that_moved_over_0.15_angstrom": {"O4": [5.62, 4.46, 1.26], "O6": [9.23, 8.02, 9.86], "O8": [2.37, 5.84, 5.41], "O9": [9.82, 6.12, 0.83], "O12": [8.26, 4.01, 5.65], "O13": [10.95, 8.82, 3.8], "O14": [4.94, 4.8, 4.13], "O16": [5.08, 8.29, 1.27], "O20": [6.17, 11.56, 3.84], "O23": [7.59, 6.23, 6.19], "O27": [3.12, 10.97, 4.79], "O32": [5.79, 7.66, 3.77], "O36": [7.89, 5.64, 2.87], "O39": [9.65, 9.29, 1.36], "O40": [6.46, 7.67, 7.84], "O53": [7.74, 7.86, 1.8], "O55": [4.12, 8.86, 8.02], "O57": [8.56, 8.12, 4.3], "O60": [7.02, -1.0, 1.62], "O62": [4.26, 2.48, 3.45], "O65": [3.99, 6.22, 2.37], "O66": [6.29, 9.79, 9.92], "O67": [4.93, 6.59, 6.19], "Zr73": [6.22, 6.45, 1.82], "Zr75": [7.67, 9.02, 0.19], "Zr78": [8.85, 5.88, 10.05], "Zr79": [9.63, 7.6, 2.59], "Zr85": [5.27, 9.67, 2.87], "Zr87": [6.24, 5.63, 7.77], "Zr91": [5.4, 7.99, 9.62], "Zr93": [3.93, 6.75, 4.39], "Zr94": [6.86, 7.94, 5.6], "C109": [6.89, 6.68, 10.46]}}]}